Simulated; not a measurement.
{"formula": "Ac3Si2S8I", "space_group": "C2/c", "property": "point defect", "of": {"defect": "Fe on Ac's site", "site_is_one_of": [["Ac", "4e", 0, 0.0891, 0.25], ["Ac", "8f", 0.1953, 0.3831, 0.6782]]}, "method": {"name": "r²SCAN+rVV10 supercell at one k-point, searched from several starting structures in PBEsol, corrected for its size, and set against HSE06's band edges", "program": "VASP 6.6.1, with our DFT code for the band edges and the permittivity, and pydefect 0.10.1 for the correction", "known_error": "Twenty-nine levels of Ti to Cu, nearly all in tetrahedral semiconductors, were 0.2 eV from measured ones on average, but both in gaps of over 3.5 eV were 0.8 too high; formation energies were 0.5 eV off for Schottky and Frenkel pairs, nearly all in halides, and a like calculation of neutral oxygen vacancies was 0.8 eV off."}, "notes": ["Charges from +3 to −3 were calculated, in a supercell of 84 atoms whose images lie 11.1 Å apart. There, at one mean-value k-point, away from Γ, VASP relaxed 44 defect structures with PBEsol, and then, with r²SCAN+rVV10, the best at each charge that the defect held. A relaxation stops, often at its first step in the second functional, once it is predicted to gain under 4 meV more in the first or 8 meV in the second, and that gain is counted. One that runs out of steps may have up to 50 meV left. The size correction (after Kumagai and Oba) uses a static permittivity of 10.8 to 12.1 by axis.", "The remaining notes are on the crystal's structure and ground state.", "The gap in r²SCAN+rVV10 is typically 20 to 30% too narrow, by our tests."], "caution": "Some of these results are doubtful; see the notes after them.", "structure": {"cell": {"a": 16.533, "b": 8.113, "c": 11.149, "beta": 98.15}, "sites": [["Ac", "4e", 0, 0.0891, 0.25], ["Ac", "8f", 0.1953, 0.3831, 0.6782], ["Si", "8f", 0.1599, 0.0374, 0.0304], ["S", "8f", 0.0702, 0.1467, 0.5416], ["S", "8f", 0.1457, 0.2379, 0.1461], ["S", "8f", 0.1515, 0.1042, 0.8459], ["S", "8f", 0.2223, 0.4313, 0.4146], ["I", "4e", 0, 0.5155, 0.25]], "relaxed_in": "r²SCAN+rVV10", "starting_structure": "a guess, made by putting other elements into another crystal's structure, and relaxing or resizing it with learned potentials"}, "values": {"stable_charges": null, "transition_levels": null, "formation_energy_with_fermi_level_at_valence_band_top_eV": null, "formation_energy_with_fermi_level_in_mid_gap_eV": null}, "ground_state": {"method": "r²SCAN+rVV10", "program": "our DFT code", "energy_above_hull_meV_per_atom": 0, "magnetic_order": "none"}, "notes_on_the_results": {"notes": ["The band edges are HSE06's, by our DFT code, 4.0 eV apart. Aligned by the mean electrostatic potential, HSE06's valence-band top lies 0.41 eV below r²SCAN+rVV10's, and its conduction-band bottom 0.14 eV above r²SCAN+rVV10's, whose gap is 3.46 eV with the supercell's settings. These values leave out spin–orbit coupling, which narrows the ground state's gap by 0.08 eV. Unless it is said below, a deep level stays put while those edges move, so its depth changes by that edge's shift.", "The defect's levels aren't settled, since at a charge of +3, +2, +1, −2 and −3 a run didn't finish or didn't settle.", "The study goes on without counting those runs of the defect, so none of the numbers below is settled. As the Fermi level rises through the gap, the defect's charge goes from +2 to 0, then −1, then −2. (+2/0) lies 0.56 eV above the valence-band top and 3.44 eV below the conduction-band bottom. It takes more than one electron at once (negative U), and there the charge +1 lies 0.30 eV higher. (0/−1) lies 1.16 eV above the valence-band top and 2.85 eV below the conduction-band bottom. (−1/−2) lies 2.90 eV above the valence-band top and 1.11 eV below the conduction-band bottom.", "At a charge of −1, with four unpaired electrons and 94% of the atoms' spin on one Fe, it has 4 S at 2.36 to 2.54 Å, where Ac had 8 S at 3.01 to 3.20 Å and 1 I at 3.53 Å (of which 4 S are now 3.53 to 3.84 Å away and 1 I is now 4.45 Å away), and lies 1.1 Å off the site. At a charge of −2, with three unpaired electrons and 96% of the atoms' spin on one Fe, it has 5 S at 2.40 to 2.72 Å and 1 Si at 2.48 Å, where Ac had 8 S at 3.01 to 3.20 Å and 1 I at 3.53 Å (of which 4 S are now 4.21 to 4.48 Å away and 1 I is now 5.78 Å away), and lies 2.1 Å off the site. At a charge of 0, with five unpaired electrons and 85% of the atoms' spin on one Fe, it has 4 S at 2.30 to 2.45 Å, where Ac had 8 S at 3.01 to 3.20 Å and 1 I at 3.53 Å (of which 4 S are now 3.59 to 3.91 Å away and 1 I is now 4.55 Å away), and lies 1.2 Å off the site, and one S atom has moved 0.7 Å towards the defect's site. At a charge of +2, with five unpaired electrons and 84% of the atoms' spin on one Fe, it has 5 S at 2.34 to 2.57 Å, where Ac had 8 S at 3.01 to 3.20 Å and 1 I at 3.53 Å (of which 3 S are now 3.52 to 3.91 Å away and 1 I is now 4.20 Å away), and lies 1.2 Å off the site, and one S atom has moved 1.7 Å towards the defect's site, and two S have formed a bond of 2.10 Å.", "Formation energy, not settled: 1.68 eV with the Fermi level in mid-gap (1.41 eV at the valence-band top and −1.43 eV at the conduction-band bottom), under the conditions of growth that favour the defect most, with chemical potentials, counted from the elements at 0 K, of −0.39 eV for Fe and −5.90 eV for Ac, in equilibrium with I₂ gas at 1000 K and 1 bar, solid Fe₃S₄ from the Materials Project and solid SiS₂ from the Materials Project. Where the energy is below zero, the defect would form until it had moved the Fermi level.", "At a charge of 0 the defect can capture an electron from the conduction-band bottom, which frees 2.85 eV. Its luminescence isn't settled, since its levels aren't, so these numbers are only for information. The atoms then move, by 3.2 amu^½ Å in mass-weighted distance, and give 0.45 eV to phonons, so the emission peaks at 2.40 eV. Of that relaxation, 0.16 eV is the correction for the cell's size, mostly for the ions' polarisation beyond it. The motion and its forces are only those within the cell. By the forces that set off that motion, the phonons' mean energy is 36 meV, and so the Huang–Rhys factor is 13. That makes the band 0.30 eV wide at half its height in the cold, and 0.39 eV at 300 K. The two states' parabolas cross 3.2 eV up, which is the classical barrier to capture without light. Any error in HSE06's gap passes into these energies.", "At a charge of +3, +2, +1, −1, −2 and −3 at least one starting structure didn't settle, or rearranged the whole cell, and is left out. It didn't settle on every site, so a lower one may have been missed. Where Fe has a partly filled d or f shell, its levels are less sure, since r²SCAN misplaces such a shell.", "At a charge of −2 it has moved so far that it is really an interstitial beside a vacancy. Only the nearest neighbours are listed, so longer bonds may be left out."]}, "run_times": {"this_property": ["Our DFT code, r²SCAN single point (28 atoms, 18 k-points): 1.7 min on 4 vCPUs (Intel Xeon).", "Our DFT code, r²SCAN single point (28 atoms, 64 k-points): 20 s on 16 vCPUs (AMD EPYC).", "Our DFT code, r²SCAN single point with band energies, 4 runs (28 atoms): from 19 s (18 k-points, bands at 24 k-points) to 1.9 min (18 k-points, bands at 50 k-points) on 16 vCPUs, summing to 3.4 min.", "Our DFT code, HSE06 single point with band energies (28 atoms, 9 k-points, bands at 1 k-point): 5.7 min on 32 vCPUs (Intel Xeon).", "Our DFT code, r²SCAN DFPT Γ-point phonons, permittivity and Born charges with their ground state (28 atoms, 18 k-points, 144-point k-mesh for the field's response in a reduced basis): 85 min on 16 vCPUs (Intel Xeon).", "pydefect, finite-size charge corrections, 36 runs: 2 to 5 s each on 4 vCPUs, summing to 87 s.", "Its runs, timed or not, include those on the perfect crystal, and any on an element, but not those behind its hull of competing phases."]}}